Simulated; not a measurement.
{"formula": "Tl5Ce2F12", "space_group": "C2/m", "property": "electric field gradients and quadrupole couplings", "method": {"name": "r²SCAN+U (U = 1 eV on Ce)", "program": "dft", "known_error": "In our tests on 74 crystals, none a known magnet or with a U, 83 quadrupole couplings lay typically 10% from the measured ones, but small ones can be far off, and in four salts with nearly degenerate d orbitals Fe's Mössbauer splittings were mostly 1.6 to 3 times too large."}, "notes": ["The gradients are for atoms at rest. Vzz is the tensor's principal value of largest size. A site's number counts its element's sites in the structure's order.", "Spin–orbit coupling is left out, which can move the gradients at and beside Tl and Ce. In our tests it moved some heavy elements' by next to nothing, and Bi's in Bi₂Se₃ by over half.", "We haven't compared a gradient at Tl1, Tl2 and Tl3 with measurement, so the known error doesn't cover it.", "The gradients are those of the magnetic state, whose order, uneven filling of the orbitals or slight distortion can give a site a gradient or an asymmetry that the structure's symmetry forbids. Where it makes a site's atoms differ, the largest is given.", "The remaining notes are on the crystal's structure and ground state.", "r²SCAN+U can choose the wrong magnetic order, or give one to a crystal that really has none."], "caution": "Some of these results are doubtful; see the notes after them.", "values": {"sites": {"Tl1": {"Vzz_1e21_V_per_m2": -13.3, "asymmetry": 0.23}, "Tl2": {"Vzz_1e21_V_per_m2": -11.8, "asymmetry": 0.03}, "Tl3": {"Vzz_1e21_V_per_m2": -12.6, "asymmetry": 0.66}, "Ce": {"Vzz_1e21_V_per_m2": null}, "F1": {"Vzz_1e21_V_per_m2": -2.51, "asymmetry": 0.44, "Vzz_axis": "towards a neighbouring F"}, "F2": {"Vzz_1e21_V_per_m2": -1.96, "asymmetry": 0.28, "Vzz_axis": "at 82° to its shortest bond (to Ce)"}, "F3": {"Vzz_1e21_V_per_m2": -2.02, "asymmetry": 0.42, "Vzz_axis": "at 90° to its shortest bond (to Ce)"}, "F4": {"Vzz_1e21_V_per_m2": -3.11, "asymmetry": 0.78, "Vzz_axis": "at 80° to its shortest bond (to Ce)"}}}, "structure": {"cell": {"a": 13.862, "b": 8.173, "c": 6.658, "beta": 93.23}, "sites": [["Tl", "2a", 0, 0, 0], ["Tl", "4i", 0.2393, 0, 0.4595], ["Tl", "4i", 0.3337, 0, 0.962], ["Ce", "4h", 0, 0.2543, 0.5], ["F", "4i", 0.0686, 0, 0.6299], ["F", "4i", 0.4465, 0, 0.6517], ["F", "8j", 0.1125, 0.1933, 0.2738], ["F", "8j", 0.1199, 0.3103, 0.7338]], "relaxed_in": "r²SCAN+U (U = 1 eV on Ce)", "starting_structure": "a calculated one from the Alexandria database"}, "ground_state": {"method": "r²SCAN+U", "program": "dft", "energy_above_hull_meV_per_atom": 26, "magnetic_order": "ferromagnetic", "kind_of_order_is_decided_in_this_method": false}, "notes_on_the_results": {"notes": ["In 10²¹ V/m², Vzz comes out as −3.19 (asymmetry 0.52) at Ce. That isn't given as a value, since the f shell may be partly filled, and this calculation can't be relied on for which of its orbitals are filled.", "By Löwdin's projections, F1's p orbital along the axis of Vzz holds 1.89 electrons, and the two across it 1.85 each on average; F3's p orbital along the axis of Vzz holds 1.89 electrons, and the two across it 1.85 each on average; F4's p orbital along the axis of Vzz holds 1.90 electrons, and the two across it 1.84 each on average. These counts move charge from anions to cations, so they compare only between sites with like neighbours, and to about 0.03 electron. In our tests an imbalance of under 0.2 electron followed the gradient poorly.", "At Tl1, Tl2 and Tl3, a coarser mesh of k-points may change the gradient by up to a quarter, or by 0.04 × 10²¹ V/m² where it is small.", "The remaining notes are on the crystal's structure and ground state.", "The magnetic order is undecided, since the lowest states are too close to rank with confidence.", "The electrons with a U may settle in several states, and this is the lowest that a search found in this cell.", "The crystal comes out as a metal with its U, which suits insulators: a U favours moments, and an order of charges or orbitals that would open a gap can be missed."]}, "run_times": {"this_property": ["r²SCAN+U single point with electric field gradients, 2 runs (19 atoms, spin-polarised): 41 s (240 k-points) and 2.8 min (512 k-points) on 16 vCPUs.", "r²SCAN+U single point (19 atoms, 240 k-points, spin-polarised): 2.7 min on 16 vCPUs (Intel Xeon).", "Together these used 99 vCPU-minutes."]}}